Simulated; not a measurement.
{"formula": "Na2Mg(SO3)2·2H2O", "space_group": "P-1", "property": "electronic permittivity and Born charges", "method": {"name": "HSE06 perturbation theory, with the ions held, on the structure from r²SCAN+rVV10", "program": "dft", "known_error": "In our tests of HSE06 on 19 crystals without moments, the electronic permittivity was typically 2% from the measured one, and at worst 35% too low, but no tested crystal was molecular or hydrogen-bonded."}, "notes": ["The indices and the reflectance, at normal incidence, hold well below the gap and above the vibrations, and the polarisability is by Clausius and Mossotti's relation. A single permittivity is a mean over directions, and the single index and the reflectance follow from the mean electronic permittivity. The principal indices are listed lowest first, and the birefringence is their spread.", "Tensors have x along a and y in the plane of a and b, and a Born tensor is that of the atom at its site's listed position, with a row for each direction of the field. An element's sites are numbered in the structure's order.", "The structure's stability wasn't tested in HSE06.", "The remaining notes are on the crystal's structure and ground state.", "The gap in r²SCAN+rVV10 is typically 20 to 30% too narrow, by our tests."], "values": {"electronic_permittivity": 2.35, "refractive_index": 1.53, "principal_refractive_indices": [1.481, 1.537, 1.582], "birefringence": 0.101, "reflectance_below_the_gap": 0.044, "electronic_polarisability_Å3_per_formula_unit": 14.0, "electronic_permittivity_tensor": [[2.36, 0.04, 0.01], [0.04, 2.34, -0.15], [0.01, -0.15, 2.36]], "born_charges_e": [{"site": "Na", "mean": 1.07, "tensor": [[1.12, -0.02, 0.03], [-0.04, 1.11, 0.07], [0.06, 0.11, 0.98]]}, {"site": "Mg", "mean": 2.19, "tensor": [[2.53, -0.06, 0.2], [0.04, 2.02, -0.08], [-0.16, -0.3, 2.03]]}, {"site": "H1", "mean": 0.71, "tensor": [[0.35, -0.02, 0.01], [0, 0.59, -0.46], [0, -0.46, 1.19]]}, {"site": "H2", "mean": 0.68, "tensor": [[0.51, 0.35, 0.01], [0.54, 1.22, 0.15], [-0.06, 0.02, 0.31]]}, {"site": "S", "mean": 2.25, "tensor": [[2.63, 0.03, -0.08], [-0.08, 1.84, -0.82], [0.06, -0.74, 2.28]]}, {"site": "O1", "mean": -1.27, "tensor": [[-0.99, -0.14, -0.01], [-0.29, -1.52, 0.08], [0.08, 0.23, -1.3]]}, {"site": "O2", "mean": -1.46, "tensor": [[-2.17, -0.37, -0.78], [0.11, -1.02, 0.1], [-0.49, -0.06, -1.19]]}, {"site": "O3", "mean": -1.49, "tensor": [[-1.77, 0.09, 0.86], [-0.27, -1.0, 0.36], [0.66, -0.05, -1.7]]}, {"site": "O4", "mean": -1.59, "tensor": [[-0.95, 0.1, -0.13], [0.02, -2.23, 0.56], [-0.24, 1.1, -1.59]]}]}, "structure": {"cell": {"a": 5.164, "b": 5.786, "c": 7.448, "alpha": 103.07, "beta": 109.42, "gamma": 106.35}, "sites": [["Na", "2i", 0.1571, 0.4933, 0.8228], ["Mg", "1a", 0, 0, 0], ["H", "2i", 0.2295, 0.2624, 0.3961], ["H", "2i", 0.3562, 0.4585, 0.2999], ["S", "2i", 0.424, 0.0962, 0.7572], ["O", "2i", 0.1792, 0.307, 0.2719], ["O", "2i", 0.2333, 0.7986, 0.14], ["O", "2i", 0.3434, 0.185, 0.9359], ["O", "2i", 0.3553, 0.2723, 0.6376]], "relaxed_in": "r²SCAN+rVV10", "starting_structure": "a calculated one from the Materials Project"}, "ground_state": {"method": "r²SCAN+rVV10", "program": "dft", "energy_above_hull_meV_per_atom": 55, "magnetic_order": "none"}, "notes_on_the_results": {"notes": ["Light that passes straight through the layers has indices of 1.517 and 1.547, which differ by 0.029."]}, "run_times": {"this_property": ["HSE06 single point (17 atoms, 18 k-points): 10 s on 16 vCPUs (AMD EPYC).", "HSE06 DFPT permittivity and Born charges with their ground state (17 atoms, 18 k-points, further k-points of its own for the field's response): 46 s on 16 vCPUs (AMD EPYC).", "Together these used 15 vCPU-minutes."]}}